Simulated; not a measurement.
{"formula": "Sc2WO6", "space_group": "P321", "property": "relaxed structure and formation energy", "method": {"name": "r²SCAN", "program": "dft", "known_error": "On oxides and halides in our tests, it missed measured formation enthalpies by 0.07 eV per atom and volumes by 1% on average. Its competing phases and elements may have used any of our builds. Put on one zero, their energies agreed within 0.13 meV per atom in nine of ten, but about one magnetic run in fifty ended in another state."}, "notes": ["A learned potential took the relaxation's first steps, and DFT finished it. No distortion of lower symmetry was looked for, except any that an order of spins or orbitals brings, so the crystal may be unstable against one.", "The values with spin–orbit coupling rest on a further run, with no atom moved. All the others leave it out.", "The hull is built from a list of measured and predicted phases of these elements, in the same method. Most of those were relaxed by a learned potential and then loosely by DFT, which in a few left the potential's cell as it was.", "In our tests the cohesive energies of 22 transition metals missed by 0.4 eV per atom on average, and a compound carries its elements' errors in proportion.", "A label such as Sc1 counts that element's sites, in the structure's order.", "The formation energy is relative to hcp Sc (ferromagnetic in r²SCAN, unlike the real metal; the moments lower that metal by about 40 meV per Sc atom), bcc W and O₂ molecules.", "In a wide-gap oxide of Ti, V, Nb, Ta, Mo or W, the gap in r²SCAN is typically 0 to 15% below the measured edge of absorption, by our tests."], "values": {"formation_energy_eV_per_atom": -3.208, "energy_above_hull_meV_per_atom": 0, "cohesive_energy_eV_per_atom": 6.88, "band_gap_eV": 3.49, "gap_is_direct": false, "least_direct_gap_eV": 3.61, "density_g_per_cm3": 5.84, "volume_Å3_per_atom": 11.69, "magnetic_order": "none", "formation_energy_with_spin_orbit_eV_per_atom": -3.202, "band_gap_with_spin_orbit_eV": 3.44, "least_direct_gap_with_spin_orbit_eV": 3.53, "dimensions_of_bonding": 3, "is_polar": false, "nearest_neighbours_Å": {"W–O": 1.91, "Sc–O": 2.06}, "neighbours": {"Sc1": "6 O (2 at 2.09, 2 at 2.15 and 2 at 2.17 Å) [ScO₆ octahedron, angles 71 to 101°]", "Sc2": "6 O (2 at 2.06, 2 at 2.10 and 2 at 2.15 Å) [ScO₆ octahedron, angles 76 to 102°]", "W1 and W2": "6 O at 1.91 to 1.92 Å [WO₆ octahedron, angles 82 to 94°]", "O1, O2 and O3": "1 W at 1.91 to 1.92 Å and 2 Sc at 2.06 to 2.17 Å"}, "shortest_distances_of_other_pairs_Å": {"Sc–W": 3.08, "Sc–Sc": 3.78}, "lowest_mixture_of_other_formulas": [{"formula": "Sc6WO12", "space_group": "R-3", "share_of_atoms": 0.528, "formation_energy_eV_per_atom": -3.56, "structure_is_from": "Alexandria"}, {"formula": "Sc2W3O12", "space_group": "Pbcn", "share_of_atoms": 0.472, "formation_energy_eV_per_atom": -2.795, "structure_is_from": "the Materials Project"}], "energy_above_that_mixture_meV_per_atom": -9}, "structure": {"cell": {"a": 8.737, "c": 4.773}, "sites": [["Sc", "3e", 0.3665, 0, 0], ["Sc", "3f", 0.7027, 0, 0.5], ["W", "1a", 0, 0, 0], ["W", "2d", "1/3", "2/3", 0.4995], ["O", "6g", 0.0891, 0.2094, 0.2226], ["O", "6g", 0.1245, 0.5805, 0.2746], ["O", "6g", 0.2229, 0.4568, 0.7248]], "relaxed_in": "r²SCAN", "before_relaxation": {"source": "a guess, made by putting other elements into another crystal's structure, and relaxing or resizing it with learned potentials", "space_group": "P321", "cell": {"a": 8.722, "c": 4.784}, "sites": [["Sc", "3e", 0.3662, 0, 0], ["Sc", "3f", 0.7022, 0, 0.5], ["W", "1a", 0, 0, 0], ["W", "2d", "1/3", "2/3", 0.4995], ["O", "6g", 0.088, 0.2091, 0.2233], ["O", "6g", 0.1246, 0.5814, 0.274], ["O", "6g", 0.223, 0.457, 0.7255]]}}, "notes_on_the_results": {"notes": ["Through its 6 O, Sc1 shares an edge with 1 W, and corners with 6 Sc (Sc–O–Sc 126 to 127°) and 4 W. Through its 6 O, Sc2 shares edges with 2 W, and corners with 6 Sc (Sc–O–Sc 126 to 127°) and 2 W. Through its 6 O, each W shares edges with 3 Sc, and corners with 6 Sc.", "Another structure of this formula, one from Alexandria in space group P4_2/mnm, lies 9 meV per atom above the crystal.", "The relaxed crystal is itself among the listed phases, one built by analogy with a form of Sc₂TeO₆.", "No moments survive from a start with parallel spins.", "The band gap is indirect, from a point near k = (0.02, 0, 0.48) to Γ. The least direct gap lies at Γ. Here k is in the reciprocal axes of the conventional cell."]}, "run_times": {"relaxation_and_ground_state": ["The learned potential PET-MAD, first guess at the structure, which DFT may not use (27 atoms): 12 s on 4 vCPUs (Intel Xeon).", "r²SCAN single point, 2 runs (27 atoms, 36 k-points): 16 s and 37 s (spin-polarised) on 4 vCPUs (AMD EPYC).", "r²SCAN single point (27 atoms, 180 k-points): 13 s on 16 vCPUs (AMD EPYC).", "r²SCAN relaxation (27 atoms, 36 k-points, 5 steps): 12 s on 16 vCPUs (AMD EPYC).", "r²SCAN single point with band energies, 3 runs (27 atoms, 36 k-points): from 15 s (bands at 37 k-points) to 18 s (bands at 54 k-points) on 16 vCPUs (AMD EPYC), summing to 49 s.", "r²SCAN single point with band energies (27 atoms, 36 k-points, bands at 19 k-points): 27 s on 4 vCPUs (AMD EPYC).", "r²SCAN+SOC single point with band energies (27 atoms, 36 k-points, bands at 10 k-points): 25 s on 16 vCPUs (AMD EPYC).", "Together these used 33 vCPU-minutes."]}}